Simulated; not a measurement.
{"formula": "Li4PbPdO6", "space_group": "C2", "property": "spin–orbit splittings at the band edges", "method": {"name": "r²SCAN with spin–orbit coupling", "program": "dft", "known_error": "In our tests on 11 semiconductors with no atom heavier than tellurium, r²SCAN's split-off energies were typically 5% under the measured ones (in Carrier and Wei, arXiv:cond-mat/0403409), while its gaps are usually too narrow, and its spin splittings have had only one test against measurement (Sakano et al., arXiv:1205.3005)."}, "notes": ["The bands, and so the gap, were made self-consistent with spin–orbit coupling, with no atom moved.", "Coordinates of k are in the reciprocal axes of the conventional cell.", "The remaining notes are on the crystal's structure and ground state.", "In our tests on compounds of Rh, Ir, Pd, Pt or Au with oxygen or a halogen, the gap in r²SCAN was typically 30 to 50% narrower than HSE06's, which may itself be too wide."], "values": {"r²SCAN_gap_without_the_coupling_eV": 2.23, "r²SCAN_gap_with_the_coupling_eV": 2.22, "valence_top_at": "near k = (0.56, 0.04, −0.6)", "conduction_bottom_at": "near k = (0.03, 1, 0.47)", "valence_spin_splitting_meV": 13, "conduction_spin_splitting_meV": 3, "conduction_spin_splitting_coefficient_α_eV_Å": "under 0.05"}, "structure": {"cell": {"a": 5.284, "b": 9.326, "c": 5.15, "beta": 108.33}, "sites": [["Li", "2a", 0, 0, 0], ["Li", "2a", 0, 0.2895, 0], ["Li", "2a", 0, 0.6174, 0], ["Li", "2b", 0, 0.4701, 0.5], ["Pb", "2b", 0, 0.805, 0.5], ["Pd", "2b", 0, 0.1357, 0.5], ["O", "4c", 0.227, 0.2878, 0.7376], ["O", "4c", 0.2384, 0.1373, 0.2637], ["O", "4c", 0.2274, 0.9818, 0.7403]], "relaxed_in": "r²SCAN", "starting_structure": "a calculated one from the Open Quantum Materials Database"}, "ground_state": {"method": "r²SCAN", "program": "dft", "energy_above_hull_meV_per_atom": 0, "magnetic_order": "none"}, "notes_on_the_results": {"notes": ["Without the coupling, neither edge is a threefold level that lies clear of the other bands, so no split-off energy is given.", "Spins at the valence edge: the band's two branches lie 13 meV apart, with their spins roughly along [1 0 2]. The edge is a valley away from the k-points at which time reversal makes them meet, so it has no linear coefficient.", "Spins at the conduction edge: the band's two branches lie 2.7 meV apart. The edge lies 0.049 Å⁻¹ from the zone-boundary point k = (0, 1, 0.5), where time reversal makes them meet, and under 1 meV lower than the band there. Near that point they have no splitting that is linear in k, or one with a coefficient under 0.05 eV Å. The fit gives about 0.029, which is too small to be resolved here."]}, "run_times": {"this_property": ["r²SCAN+SOC single point with band energies (12 atoms, 80 k-points, with a search for the band edges over many further k-points): 16 s on 16 vCPUs (AMD EPYC)."]}}